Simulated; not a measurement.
{"series": "Ions by the loss of AsH3 from GaHₙ(AsH3), in the gas", "what_changes": "the number of H ligands, n", "about": "These values are gathered from the members' own records, and the series may have further members that aren't given here. A pair of members is compared in the methods that have both. The methods disagree on it if two put it in opposite orders, each by more than any stated margin, and it's otherwise too close to tell if one is within that margin. Signs are counted likewise. A percentage is null where the mean size is within the margin. Agreement between methods doesn't show that they're right.", "quantities": [{"quantity": "the threshold at 0 K of dissociative ionisation, in eV", "methods_and_checks": ["A threshold is the least energy that an electron has to bring for the parts at rest, with no barrier or resonance calculated, and a negative one means that the step gives out energy. Single points in PySCF, in a triple-zeta basis with diffuse functions (quadruple zeta for CCSD(T)), on ωB97X-D3(BJ) structures, with a shared spin–orbit shift and, unless the value is vertical, zero-point energy. A member may never have been made. Each ion has the lowest form that any start reached. Other isomers weren't searched for, and may lie lower. The check that follows covers only the members that are marked as within it. On 16 measured thresholds of dissociative ionisation (of halomethanes, three hydrides and three carbonyls), ωB97M-V is off by a mean of 0.25 eV (2.1%), which passes the limit of 3% that was set beforehand, as do its trends."], "members": [{"member": "e⁻ + Ga(AsH3) → Ga⁺ + AsH3 + 2 e⁻", "ωB97M-V": 6.0, "PBE0-D3(BJ)": 6.29, "r²SCAN-D4": 6.43, "B2GP-PLYP-D3(BJ)": 6.16, "CCSD(T)": 6.07}, {"member": "e⁻ + GaH(AsH3) → GaH⁺ + AsH3 + 2 e⁻", "ωB97M-V": 8.6, "PBE0-D3(BJ)": 8.61, "r²SCAN-D4": 8.59, "B2GP-PLYP-D3(BJ)": 8.58, "CCSD(T)": 8.63}, {"member": "e⁻ + GaH2(AsH3) → GaH2⁺ + AsH3 + 2 e⁻", "ωB97M-V": 7.24, "PBE0-D3(BJ)": 7.46, "r²SCAN-D4": 7.6, "B2GP-PLYP-D3(BJ)": 7.35, "CCSD(T)": 7.34}, {"member": "e⁻ + GaH3(AsH3) → GaH3⁺ (as loosely held pieces) + AsH3 + 2 e⁻", "note": "GaH3⁺ has 1 stretched or broken Ga–H bond (2.17 Å). Without the long bond, its pieces are GaH2 (Hirshfeld charge +0.82) and H (Hirshfeld charge +0.18). So this value isn't comparable with an intact ion's.", "ωB97M-V": 10.58, "PBE0-D3(BJ)": 10.52, "r²SCAN-D4": 10.58, "B2GP-PLYP-D3(BJ)": 10.55, "CCSD(T)": 10.64}], "agreement": {"margin": 0.05, "all methods": {"on_each_member's_sign": {"agree": 4, "disagree": 0}, "on_each_pair's_order": {"agree": 6, "disagree": 0}}, "PBE0-D3(BJ) against ωB97M-V": {"on_each_member's_sign": {"agree": 4, "disagree": 0}, "on_each_pair's_order": {"agree": 6, "disagree": 0}, "mean_difference": 0.115, "mean_absolute_difference_as_percent_of_the_mean_size": 1.8, "mean_absolute_difference_in_changes_between_members_as_percent_of_their_mean_size": 8.3}, "r²SCAN-D4 against ωB97M-V": {"on_each_member's_sign": {"agree": 4, "disagree": 0}, "on_each_pair's_order": {"agree": 6, "disagree": 0}, "mean_difference": 0.195, "mean_absolute_difference_as_percent_of_the_mean_size": 2.5, "mean_absolute_difference_in_changes_between_members_as_percent_of_their_mean_size": 11.1}, "B2GP-PLYP-D3(BJ) against ωB97M-V": {"on_each_member's_sign": {"agree": 4, "disagree": 0}, "on_each_pair's_order": {"agree": 6, "disagree": 0}, "mean_difference": 0.055, "mean_absolute_difference_as_percent_of_the_mean_size": 1.0, "mean_absolute_difference_in_changes_between_members_as_percent_of_their_mean_size": 4.6}, "CCSD(T) against ωB97M-V": {"on_each_member's_sign": {"agree": 4, "disagree": 0}, "on_each_pair's_order": {"agree": 6, "disagree": 0}, "mean_difference": 0.065, "mean_absolute_difference_as_percent_of_the_mean_size": 0.8, "mean_absolute_difference_in_changes_between_members_as_percent_of_their_mean_size": 1.5}}}, {"quantity": "the threshold at 0 K of dissociative attachment, with the electron on what remains, in eV", "methods_and_checks": ["A threshold is the least energy that an electron has to bring for the parts at rest, with no barrier or resonance calculated, and a negative one means that the step gives out energy. Single points in PySCF, in a triple-zeta basis with diffuse functions (quadruple zeta for CCSD(T)), on ωB97X-D3(BJ) structures, with a shared spin–orbit shift and, unless the value is vertical, zero-point energy. A member may never have been made. Each ion has the lowest form that any start reached. Other isomers weren't searched for, and may lie lower. Thresholds of attachment aren't checked against measurements."], "members": [{"member": "e⁻ + Ga(AsH3) → Ga⁻ + AsH3", "note": "One determinant may give only part of the spin–orbit lowering of the free Ga⁻, so thresholds that produce it may be too high.", "ωB97M-V": -0.09, "PBE0-D3(BJ)": -0.08, "r²SCAN-D4": -0.15, "B2GP-PLYP-D3(BJ)": 0.04, "CCSD(T)": -0.15}, {"member": "e⁻ + GaH(AsH3) → GaH⁻ + AsH3", "ωB97M-V": 0.1, "PBE0-D3(BJ)": 0.05, "r²SCAN-D4": -0.06, "B2GP-PLYP-D3(BJ)": 0.16, "CCSD(T)": 0.03}, {"member": "e⁻ + GaH2(AsH3) → GaH2⁻ + AsH3", "ωB97M-V": -0.9, "PBE0-D3(BJ)": -0.7, "r²SCAN-D4": -0.66, "B2GP-PLYP-D3(BJ)": -0.68, "CCSD(T)": -0.85}, {"member": "e⁻ + GaH3(AsH3) → GaH3⁻ + AsH3", "ωB97M-V": 0.08, "PBE0-D3(BJ)": 0.07, "r²SCAN-D4": -0.02, "B2GP-PLYP-D3(BJ)": 0.2, "CCSD(T)": 0.06}], "agreement": {"margin": 0.05, "all methods": {"on_each_member's_sign": {"agree": 1, "disagree": 1, "too_close_to_tell": 2}, "on_each_pair's_order": {"agree": 5, "disagree": 0, "too_close_to_tell": 1}}, "PBE0-D3(BJ) against ωB97M-V": {"on_each_member's_sign": {"agree": 3, "disagree": 0, "too_close_to_tell": 1}, "on_each_pair's_order": {"agree": 5, "disagree": 0, "too_close_to_tell": 1}, "mean_difference": 0.0375, "mean_absolute_difference_as_percent_of_the_mean_size": 23.1, "mean_absolute_difference_in_changes_between_members_as_percent_of_their_mean_size": 24.3}, "r²SCAN-D4 against ωB97M-V": {"on_each_member's_sign": {"agree": 2, "disagree": 1, "too_close_to_tell": 1}, "on_each_pair's_order": {"agree": 5, "disagree": 0, "too_close_to_tell": 1}, "mean_difference": -0.02, "mean_absolute_difference_as_percent_of_the_mean_size": 47.9, "mean_absolute_difference_in_changes_between_members_as_percent_of_their_mean_size": 39.1}, "B2GP-PLYP-D3(BJ) against ωB97M-V": {"on_each_member's_sign": {"agree": 3, "disagree": 0, "too_close_to_tell": 1}, "on_each_pair's_order": {"agree": 5, "disagree": 0, "too_close_to_tell": 1}, "mean_difference": 0.133, "mean_absolute_difference_as_percent_of_the_mean_size": 45.3, "mean_absolute_difference_in_changes_between_members_as_percent_of_their_mean_size": 15.5}, "CCSD(T) against ωB97M-V": {"on_each_member's_sign": {"agree": 3, "disagree": 0, "too_close_to_tell": 1}, "on_each_pair's_order": {"agree": 5, "disagree": 0, "too_close_to_tell": 1}, "mean_difference": -0.025, "mean_absolute_difference_as_percent_of_the_mean_size": 17.1, "mean_absolute_difference_in_changes_between_members_as_percent_of_their_mean_size": 12.6}}}]}